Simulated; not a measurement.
{"formula": "La2Cu2Ge", "space_group": "C2/m", "property": "magnetic ground state among collinear orders", "method": {"name": "r²SCAN", "program": "dft", "known_error": "On metals with no moment on V to Ni or in an f shell in our tests, it told rightly whether a magnet has a net moment or is an antiferromagnet in 4 of 7, gave moments to 7 of 18 that have no magnetic order, and made weak magnets' moments several times too large. Its competing phases and elements may have used any of our builds. Put on one zero, their energies agreed within 0.13 meV per atom in nine of ten, but about one magnetic run in fifty ended in another state."}, "notes": ["The moments are spins alone, and a site's is that within a sphere whose radius is about 0.4 of its atom's shortest bond.", "A label such as La1 counts that element's sites, in the structure's order."], "caution": "Some of these results are doubtful; see the notes after them.", "structure": {"cell": {"a": 10.96, "b": 4.257, "c": 11.332, "beta": 116.75}, "sites": [["La", "4i", 0.0965, 0, 0.3933], ["La", "4i", 0.3085, 0, 0.8656], ["Cu", "4i", 0.041, 0, 0.9137], ["Cu", "4i", 0.3908, 0, 0.3888], ["Ge", "4i", 0.4165, 0, 0.1766]], "relaxed_in": "r²SCAN", "starting_structure": "a calculated one from the Alexandria database"}, "values": {"magnetic_order": "antiferromagnetic", "kind_of_order_is_decided_in_this_method": true, "net_moment_μB_per_formula_unit": 0.0, "site_moments_μB": {"La1": [0.07, -0.07], "La2": [0.01, -0.01], "Cu2": [0.01, -0.01]}, "list_of_orders": [{"order": "spins opposed in none of the La1–La1 pairs at 3.79 Å and all at 3.86 Å", "energy_meV_per_magnetic_atom": -1.0}, {"order": "the ground state's order", "energy_meV_per_magnetic_atom": -1.0}, {"order": "parallel spins", "energy_meV_per_magnetic_atom": 0}]}, "ground_state": {"method": "r²SCAN", "program": "dft", "energy_above_hull_meV_per_atom": 90}, "notes_on_the_results": {"notes": ["By their coarse meshes of k-points, the list's energies can be several meV off.", "Spins are parallel out to 8.05 Å, and opposed in all of the La1–La1 pairs at 8.18 Å and in none at 8.41 Å. Each spin is spread over several atoms or lies between them. The spin density's absolute value adds up to 0.38 μB per formula unit, and the moments within atomic spheres, without their signs, to 0.10. The state that counts as parallel spins has a net moment of 0.32 μB per formula unit. DFT often gives a metal weak moments that the real one lacks, so this one's may not be real.", "This is the lowest state found from 17 collinear starts. The list's distances and energies, per magnetic atom, are from rougher runs with fewer k-points, on the structure relaxed from parallel spins. With the full k-points, and relaxed only where that promised a gain, this state lies 2.2 meV per magnetic atom below parallel spins. Relaxing this order promised next to no gain, so its structure is the one to which the parallel start relaxed. Most of the moment lies outside the spheres of the atoms that count as magnetic, so these energies aren't couplings between those atoms' spins. The list leaves out the starts that lost their opposed spins, or that were compared only on other k-points, and some higher states. With the full k-points, the start that is lowest in the list ends 3.3 meV per magnetic atom above this order, before either is relaxed. On the structure relaxed from parallel spins, this order lies 2.2 meV per magnetic atom below them with the full k-points, and 2.4 below them with a finer mesh. The atoms that count as magnetic here are half of the La."]}}